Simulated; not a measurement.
{"formula": "YOF", "space_group": "Pnma", "property": "dielectric response", "method": {"name": "r²SCAN perturbation theory, at 0 K", "program": "dft", "known_error": "In our tests against measurements, in r²SCAN, electronic permittivities of main-group and closed-shell compounds were typically 4% too high (65 crystals), and static ones under 20 were 4% off (85, mostly measured at room temperature)."}, "notes": ["The indices and the reflectance, at normal incidence, hold well below the gap and above the vibrations, and the polarisability is by Clausius and Mossotti's relation. A single permittivity is a mean over directions, and the single index and the reflectance follow from the mean electronic permittivity. The principal indices are listed lowest first, and the birefringence is their spread.", "Tensors have x along a and y in the plane of a and b, and a Born tensor is that of the atom at its site's listed position, with a row for each direction of the field.", "The listed frequencies are harmonic, at Γ and transverse, with each degenerate set given once. Stability away from Γ wasn't calculated.", "The remaining notes are on the crystal's structure and ground state.", "The gap in r²SCAN is typically 20 to 30% too narrow, by our tests."], "values": {"static_permittivity": 11.4, "electronic_permittivity": 3.15, "ionic_permittivity": 8.28, "refractive_index": 1.77, "principal_refractive_indices": [1.693, 1.802, 1.827], "birefringence": 0.134, "reflectance_below_the_gap": 0.078, "electronic_polarisability_Å3_per_formula_unit": 4.1, "static_permittivity_tensor": [[8.35, 0, 0], [0, 12.2, 0], [0, 0, 13.8]], "electronic_permittivity_tensor": [[2.87, 0, 0], [0, 3.25, 0], [0, 0, 3.34]], "born_charges_e": [{"site": "Y", "mean": 3.63, "tensor": [[3.24, 0, 0.07], [0, 3.78, 0], [0.1, 0, 3.86]]}, {"site": "O", "mean": -2.28, "tensor": [[-1.58, 0, 0.01], [0, -2.46, 0], [0, 0, -2.81]]}, {"site": "F", "mean": -1.35, "tensor": [[-1.66, 0, -0.38], [0, -1.33, 0], [-0.37, 0, -1.05]]}], "infrared_active_frequencies_cm-1": [79, 96, 169, 205, 230, 325, 327, 341, 389, 390, 528, 586], "permittivity_that_each_adds": [0.01, 1.54, 0.05, 1.27, 0.74, 0.25, 0.99, 1.7, 1.64, 0.0, 0.09, 0.0], "other_optical_frequencies_cm-1": [72, 82, 133, 165, 176, 188, 212, 215, 248, 259, 288, 288, 295, 347, 372, 411, 468, 488, 488, 550, 551], "highest_polar_longitudinal_frequency_cm-1": 635}, "measured": ["Measured on YOF (orthorhombic): refractive index 1.76 (at 589 nm)."], "structure": {"cell": {"a": 10.961, "b": 3.697, "c": 4.064}, "sites": [["Y", "4c", 0.1014, 0.25, 0.2467], ["O", "4c", 0.0165, 0.25, 0.7449], ["F", "4c", 0.2736, 0.25, 0.5884]], "relaxed_in": "r²SCAN", "starting_structure": "a calculated one from the Alexandria database"}, "ground_state": {"method": "r²SCAN", "program": "dft", "energy_above_hull_meV_per_atom": 19, "magnetic_order": "none"}, "notes_on_the_results": {"notes": ["Of the 8.28 that the ions add to the mean permittivity, 1.70 comes from the vibration at 341 cm⁻¹ (kinetic energy 86% O and 14% Y), 1.64 from that at 389 cm⁻¹ (84% O and 15% Y) and 1.54 from that at 96 cm⁻¹ (83% F and 14% Y). The polar vibrations' mean frequency, weighted by what each adds and taken over inverse squares, is 182 cm⁻¹.", "The lowest optical vibration's kinetic energy is 82% Y and 15% O, and the highest one's 84% O and 16% Y.", "The structure's symmetry forbids piezoelectricity.", "The remaining notes are on the crystal's structure and ground state.", "The crystal lies 19 meV per atom above another structure of this formula, a measured one (COD 2106385) in space group R-3m."]}, "run_times": {"this_property": ["r²SCAN DFPT Γ-point phonons, permittivity and Born charges with their ground state (12 atoms, 60 k-points, further k-points of its own for the field's response): 19 s on 16 vCPUs (AMD EPYC)."]}}